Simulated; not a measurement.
{"formula": "TaMnFe2C", "space_group": "P4/mmm", "property": "magnetocrystalline anisotropy and orbital moments", "method": {"name": "r²SCAN with spin–orbit coupling, in the projected form, by second variation, summed by tetrahedra, without the spins' canting", "program": "dft", "known_error": "On 20 ferromagnetic metals in our tests, given their measured structures and orders, it had the measured easy direction for 16 and the anisotropy constant within a factor of two for 10, but another order can reverse its sign. r²SCAN has no unique form for spins that can tilt. On 60 random magnets with small cells, in the DFT code but with smearing, older PAW data and coarser k-meshes, the spin–orbit part in its multicollinear form, which we trust less, differed from the projected form's by a median of 21%, and had the other sign for 6."}, "notes": ["With so heavy an element, second variation can be a third off a self-consistent result.", "The anisotropy is for 0 K, and includes the dipolar energy. We haven't tested the orbital moments against measurements.", "The remaining notes are on the crystal's structure and ground state.", "r²SCAN can give a metal moments that are too large, or that the real one lacks, and can choose the wrong order."], "values": {"anisotropy_constant_MJ_per_m3": -1.15, "anisotropy_energy_meV_per_magnetic_atom": -0.13, "easy_plane_at_right_angles_to": "c", "direction_is_clear_of_the_k_point_error": true, "orbital_moments_μB": {"spins along c": {"Ta": -0.004, "Mn": 0.02, "Fe": 0.035}, "spins along a": {"Ta": -0.008, "Mn": 0.001, "Fe": 0.059}}}, "structure": {"cell": {"a": 3.818, "c": 3.841}, "sites": [["Ta", "1a", 0, 0, 0], ["Mn", "1c", 0.5, 0.5, 0], ["Fe", "2e", 0, 0.5, 0.5], ["C", "1d", 0.5, 0.5, 0.5]], "relaxed_in": "r²SCAN", "starting_structure": "a calculated one from the Alexandria database"}, "ground_state": {"method": "r²SCAN", "program": "dft", "energy_above_hull_meV_per_atom": 326, "magnetic_order": "antiferromagnetic"}, "notes_on_the_results": {"notes": ["In the calculated order, spins are opposed in all of the Fe–Fe pairs at 2.70 Å and in half of the Fe–Mn pairs at 2.71 Å. The real crystal's pattern can be another.", "Spin–orbit coupling is added to the collinear state by second variation. In r²SCAN the spin moments within atomic spheres are Ta ±0.15, Mn ±1.09, Fe ±1.76 μB. The magnetic atoms are taken to be those of Mn and Fe.", "The spins lie in the plane at right angles to c. Along c they cost 0.134 meV per magnetic atom more, so K = −1.15 MJ/m³, to within about 0.04 from the k-points and how they are summed.", "In meV per magnetic atom, the energy along a less that along c is made of −0.138 from spin–orbit coupling in second variation with smearing, −0.006 from removing the smearing and +0.009 from the dipolar fields between the atoms (without a sample's shape). Half the change in each element's spin–orbit energy is Ta −0.075, Mn −0.037, Fe −0.025, C +0.000. That splits what two elements cause together equally between them, and would add up to the first part if second order were exact.", "Orbital moments are means over a site's atoms, projected on orthogonalised (Löwdin) atomic orbitals, in second variation, and positive where parallel to the atom's spin.", "The dipolar part is summed over the spin density of the run without spin–orbit coupling. It leaves out each atom's field on itself, taking an atom to be all the points that lie nearest to it. With touching spheres as the atoms, it would be +0.006 meV per magnetic atom, in place of +0.009.", "In its projected form, r²SCAN sees the spin density only along the direction that is being tested, so a tilt of the spins away from that direction has no exchange field. Symmetry lets the spins cant when they lie along some of these directions. The projected form leaves out the energy of that canting, which can exceed the whole anisotropy, and reverse its sign.", "The finest k-mesh has 3,456 points. The directions' energies are summed on it by tetrahedra, which have no smearing but converge more slowly with the k-mesh. The density, the spin and orbital moments and the elements' shares have a Gaussian smearing of 0.1 eV. The PAW data and the cutoff, of 561 eV, are the defaults of the DFT code."]}, "run_times": {"this_property": ["r²SCAN single point (10 atoms, 432 k-points, spin-polarised): 72 s on 4 vCPUs (Intel Xeon).", "NumPy and SciPy, dipolar sum over the spin density: 10 s on 4 vCPUs (Intel Xeon).", "r²SCAN single point with force-theorem magnetic anisotropy, continued from the converged state (10 atoms, 432 k-points, 3,456-point k-mesh for the non-self-consistent bands, spin-polarised): 7.3 min on 4 vCPUs (Intel Xeon).", "Together these used 35 vCPU-minutes."]}}